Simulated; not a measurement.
{"formula": "FeCo2Al3", "space_group": "P4/mmm", "property": "surface energy and work function", "of": {"face": "(1 0 3)", "termination": "FeCo2Al3, with FeCo2Al3 at 2.05 Å beneath it as cut"}, "method": {"name": "r²SCAN on a slab", "program": "dft", "known_error": "In our r²SCAN tests on four faces of Fe and Ni, work functions were 0.25 to 1.0 eV too low, and Fe's mean surface energy matched measurement; other magnets' are untested."}, "notes": ["The slab was started in the crystal's magnetic order, and no other was tried at the face.", "The surface stress is rough: in our test on one face of a metal, it went from 0.8 to 1.9 N/m with the mesh and the thickness.", "The moments are sizes, for each element's outermost atoms, however deep those lie. Each is within a sphere whose radius is about 0.4 of its atom's shortest bond, so a change in that bond at the face changes the value by that alone.", "The slab is bare and stoichiometric. A learned potential (PET-OMat) chose its cut and starting positions, from which r²SCAN relaxed it. A reconstruction may have been missed, and no other thickness was tried.", "The remaining notes are on the crystal's structure and ground state.", "r²SCAN puts the magnetic metals Cr, Fe and Co too low in energy beside many of their compounds, so one that has been made can seem unstable, most of all where that element is among its competing phases.", "r²SCAN can give a metal moments that are too large, or that the real one lacks, and can choose the wrong order."], "caution": "Some of these results are doubtful; see the notes after them.", "structure": {"cell": {"a": 2.791, "c": 9.054}, "sites": [["Fe", "1a", 0, 0, 0], ["Co", "2g", 0, 0, 0.3398], ["Al", "1d", 0.5, 0.5, 0.5], ["Al", "2h", 0.5, 0.5, 0.179]], "relaxed_in": "r²SCAN", "starting_structure": "a calculated one from the Alexandria database", "slab": {"atoms": 72, "thickness_A": 12.3, "surface_cell": {"a": 5.58, "b": 12.64, "gamma": 77.2}}}, "values": {"surface_energy_J_per_m2": 2.23, "work_function_eV": 4.65, "tensile_surface_stress_averaged_over_directions_N_per_m": 1.7, "outer_atoms_move_out_from_slab_middle_A": {"Al": 0.09, "Co": -0.02, "Fe": -0.07}, "moment_within_spheres_of_topmost_atoms_μB": {"Co": 1.13, "Fe": 2.64}, "their_moment_within_spheres_in_the_crystal_μB": {"Co": 0.65, "Fe": 2.07}}, "ground_state": {"method": "r²SCAN", "program": "dft", "energy_above_hull_meV_per_atom": 12, "magnetic_order": "antiferromagnetic"}, "notes_on_the_results": {"notes": ["Those differ slightly, which adds to the error of any difference between the runs, and can by itself fail a check.", "The cut breaks 23.2 Co–Al (2.45 Å), 11.6 Fe–Al (2.55 Å), 8.7 Al–Al (2.79 Å), 5.8 Co–Co (2.79 Å) and 2.9 Fe–Fe (2.79 Å) bonds per nm², for the two new faces together."]}, "run_times": {"this_property": ["The learned potential PET-OMat, first guess at the structure, which DFT may not use (12 atoms): 13 s on 4 vCPUs (AMD EPYC).", "The learned potential PET-OMat, screening and relaxations of candidate slabs, 4 runs: from 37 s (at most 96 atoms, 1 face) to 1.9 min (at most 96 atoms, 11 faces) on 16 vCPUs, summing to 4.2 min.", "r²SCAN relaxation in a fixed cell, 3 runs (spin-polarised, cell with vacuum): from 1.9 min (72 atoms, 21 k-points, 5 steps) to 2.5 min (48 atoms, 28 k-points, 6 steps) on 16 vCPUs (AMD EPYC), summing to 6.9 min.", "r²SCAN single point, 6 runs (spin-polarised): from 18 s (12 atoms, 1,568 k-points) to 2.7 min (72 atoms, 50 k-points, cell with vacuum) on 16 vCPUs, summing to 9.4 min.", "r²SCAN relaxation in a fixed cell (24 atoms, 100 k-points, spin-polarised, cell with vacuum, 4 steps): 3.7 min on 16 vCPUs (AMD EPYC).", "r²SCAN single point (24 atoms, 196 k-points, spin-polarised, cell with vacuum): 2.8 min on 16 vCPUs (AMD EPYC).", "Together these used 7.3 vCPU-hours.", "These runs were for 4 cuts of its faces together."]}}